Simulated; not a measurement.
{"material": "amorphous SiO₂/largely crystalline HfO₂ with an oxide layer of 75% Pa and 25% Nb", "family": "dipole layers between amorphous silica and largely crystalline hafnia", "design": {"dopant": "Nb", "codopant": "Pa", "share": 75}, "added_cations_1e14_per_cm2": {"Nb": 1.81, "Pa": 5.44}, "method": "Learned potentials made this structure. NEP89 quenched the two films, and PET-MAD relaxed them, and then, with every mass set to 25 u, melted the middle of the stack at 5000 K, held it at 3200 K for 4.5 ps, cooled it to 1400 K in 9 ps and then to 100 K, and relaxed it. r²SCAN at 500 eV (PAW, Γ point, dipole correction) then relaxed it for up to 12 steps, towards 0.12 eV/Å. Atoms tagged 0 stayed where the potentials put them, and those tagged 2 moved as one body. The undoped stacks' and crystalline oxides' values were calculated beforehand in the DFT code, with the same PAW files. A threshold shift is the vacuum step of a blank, which is the same stack with a layer of HfO₂, less this stack's.", "check_against_measurements": "This method missed its check: for six elements, differences between mean shifts were 0.32 V off, where 0.25 was allowed and predicting no change gives 0.44. That supports a large change's direction, and not its size. The other quantities are unchecked. No measured shift was compared for Nb. No measured shift was compared for Pa.", "limits": "There is no silicon channel, gate metal or fixed charge, and the layer was put at the interface by hand. The potentials have no explicit long-range electrostatics. PET-MAD's energies favour large dipoles more than r²SCAN's do, so it probably exaggerates differences between layers. The slab's free faces can set its gap. The melt's height is fixed by an assumed volume for each oxide, which the added thickness mostly repeats.", "note": "This is one small glass. Its step scatters from glass to glass by 0.6 to 1.2 V, depending on the layer, so only the mean of many is a prediction. A state's shares are as the DFT code divides it among the atoms, and another division would give other shares.", "zero_of_the_shifts": "The blank only adds HfO₂ to HfO₂, which should shift nothing, yet its vacuum step lies 0.26 ± 0.05 V from that of the stack with no layer, for an unknown cause. So the zero of these shifts is unsure by about that much, and those from the blank were mostly more negative than the measured ones. This layer's mean shift is negative from the blank and positive from the stack with no layer, so the calculation doesn't show which way it moves a threshold.", "threshold_shift_of_all_cells_V": {"mean": -0.155, "standard_error": 0.06, "cells": 128, "mean_from_the_stack_with_no_layer": 0.11}, "r2SCAN": {"vacuum_step_hafnia_less_silica_eV": -1.504, "slab_gap_eV": 3.007, "highest_filled_state_shares": {"O": 0.95, "Si": 0.0, "Hf": 0.04, "Pa": 0.0, "Nb": 0.0}, "lowest_empty_state_shares": {"O": 0.09, "Si": 0.0, "Hf": 0.01, "Pa": 0.9, "Nb": 0.0}, "threshold_shift_V": 0.214, "largest_force_left_eV_per_angstrom": 0.094, "dopants": {"Nb": {"effective_coordination_number": 5.15, "oxygen_bond_angstrom": 1.949, "share_of_its_oxygens_on_Si": 0.0, "share_of_its_oxygens_on_Hf": 0.7}, "Pa": {"effective_coordination_number": 4.68, "oxygen_bond_angstrom": 2.143, "share_of_its_oxygens_on_Si": 0.26, "share_of_its_oxygens_on_Hf": 0.7}}, "Si_O_Si_bridges": 44, "oxygens_on_one_Si": 8, "O_O_bonds": 0}, "structure_from_the_learned_potentials": {"cell_angstrom": [10.5, 10.5, 30.0], "elements": "O Si O Si O O O Si Si Si Si O O O O O O O Si O O O O O O O O Si Si O O O Si Si Si Si O O O O O Si O Si Si O O Si O O O Si Si Si O O Si O O O O O O O O O O Si Si O O Si O O O Hf Hf O O O O Hf Hf O O Hf O O O Hf Hf O Hf O O O O O O Hf Hf Hf O Hf Hf O O O O O O O O O Hf Hf Hf O O O O Hf Hf O O O Hf O O Hf O Hf Hf O Hf O O O O Hf O O O O Pa O Pa Nb Pa O O O Pa O O O O O Pa Nb O O O Pa O O O O O O O O", "tags": "0001110010001000011100110010001011000011000011100001111111001111101111101221112211222212211111211122221112111111111222212222221111212121221222221111111111111111111111111111", "positions_angstrom": [[5.39, 8.342, 5.882], [2.246, 3.444, 5.966], [2.34, 6.485, 7.95], [3.565, 8.971, 10.956], [9.146, 5.223, 10.767], [7.692, 7.471, 12.915], [1.194, 2.421, 5.248], [0.856, 8.887, 6.464], [7.786, 4.597, 10.157], [4.861, 2.137, 6.58], [2.404, 6.354, 6.321], [0.125, 1.775, 7.573], [9.542, 9.582, 10.546], [1.341, 10.381, 6.027], [5.27, 7.155, 8.198], [6.27, 3.005, 6.592], [5.158, 4.375, 8.441], [3.141, 3.71, 9.863], [2.059, 1.058, 11.055], [5.411, 6.305, 13.2], [3.773, 2.955, 5.673], [7.704, 4.504, 8.476], [9.015, 0.219, 12.842], [3.732, 4.725, 12.087], [3.962, 6.274, 5.952], [1.108, 8.76, 8.062], [2.494, 8.06, 10.139], [6.443, 4.4, 7.445], [5.823, 9.786, 6.496], [7.312, 9.922, 5.907], [7.314, 0.497, 10.164], [1.628, 7.661, 5.726], [4.075, 5.439, 13.481], [6.777, 1.815, 10.936], [0.986, 2.712, 8.553], [5.941, 8.342, 9.053], [6.418, 5.698, 6.453], [5.719, 9.681, 8.124], [3.285, 0.062, 10.688], [10.456, 8.561, 12.972], [4.353, 1.982, 8.132], [0.433, 1.247, 6.07], [5.031, 0.62, 6.022], [8.786, 10.09, 6.46], [10.136, 9.844, 12.04], [5.049, 8.56, 10.409], [3.327, 8.747, 12.544], [1.553, 7.498, 8.964], [9.752, 8.802, 6.196], [9.444, 0.815, 5.608], [1.853, 4.984, 5.631], [2.609, 3.863, 11.386], [0.152, 5.13, 10.249], [6.865, 6.129, 12.51], [0.973, 0.225, 11.895], [8.798, 0.213, 17.267], [7.789, 0.942, 13.614], [5.352, 2.408, 10.437], [0.121, 3.906, 9.201], [8.699, 10.322, 8.075], [7.507, 8.39, 9.441], [6.713, 5.583, 10.943], [7.629, 4.912, 13.307], [0.406, 6.595, 9.624], [1.447, 1.656, 9.687], [2.088, 3.343, 7.565], [1.22, 4.709, 11.39], [8.287, 9.842, 9.562], [4.507, 3.128, 9.252], [7.779, 3.059, 10.682], [6.677, 4.05, 16.094], [5.295, 6.881, 6.596], [7.354, 7.661, 16.098], [7.685, 0.511, 24.748], [7.357, 9.261, 22.934], [5.433, 5.772, 20.364], [7.521, 7.238, 18.171], [1.162, 7.635, 21.05], [10.126, 0.516, 24.697], [4.828, 9.267, 22.738], [8.719, 5.664, 17.226], [7.559, 1.632, 16.502], [0.994, 4.011, 23.223], [2.434, 4.009, 24.749], [4.875, 7.515, 24.696], [8.831, 5.761, 24.323], [8.722, 0.862, 20.659], [7.685, 4.011, 24.752], [2.108, 2.261, 22.935], [6.939, 2.214, 20.371], [8.706, 4.121, 18.602], [1.827, 6.684, 18.5], [0.28, 6.288, 17.169], [9.672, 8.039, 17.375], [2.435, 0.51, 24.749], [8.186, 2.235, 14.526], [1.953, 9.87, 17.968], [0.842, 4.379, 16.485], [7.357, 2.262, 22.936], [3.579, 5.76, 24.324], [3.58, 9.259, 24.323], [6.244, 4.012, 23.224], [2.166, 2.406, 19.076], [1.514, 5.778, 20.284], [1.885, 9.434, 20.045], [2.107, 9.261, 22.935], [6.044, 3.965, 21.149], [6.034, 7.577, 21.116], [3.49, 5.151, 20.201], [1.127, 3.848, 21.127], [4.987, 2.346, 19.496], [4.876, 10.231, 18.262], [7.154, 9.16, 19.104], [0.072, 9.36, 15.437], [10.313, 2.251, 20.626], [0.994, 0.511, 23.224], [8.831, 2.261, 24.325], [10.126, 4.016, 24.693], [10.08, 2.268, 22.739], [8.736, 7.386, 19.948], [7.686, 7.511, 24.749], [0.995, 7.511, 23.221], [8.83, 9.261, 24.324], [2.435, 7.509, 24.747], [10.079, 9.27, 22.737], [10.078, 5.77, 22.738], [5.206, 9.28, 20.066], [7.062, 5.382, 19.122], [1.048, 0.652, 21.116], [4.69, 3.691, 16.3], [2.107, 5.759, 22.935], [3.622, 7.176, 17.653], [6.244, 7.511, 23.223], [6.225, 0.39, 21.082], [6.244, 0.51, 23.223], [3.065, 2.451, 16.724], [7.357, 5.76, 22.937], [10.126, 7.516, 24.694], [3.482, 8.237, 19.662], [3.58, 2.26, 24.325], [4.83, 2.266, 22.741], [4.875, 4.015, 24.696], [4.876, 0.512, 24.695], [4.828, 5.769, 22.739], [8.69, 9.243, 20.596], [4.089, 5.322, 17.21], [3.809, 0.158, 16.638], [10.458, 9.889, 17.264], [8.486, 4.537, 15.148], [7.399, 10.399, 14.812], [10.28, 2.614, 18.688], [10.41, 9.597, 19.313], [3.42, 2.35, 20.664], [1.723, 7.323, 16.123], [2.868, 6.408, 13.922], [5.473, 7.245, 18.602], [9.008, 3.148, 16.686], [8.633, 3.437, 20.558], [8.689, 8.307, 14.675], [1.21, 2.73, 17.299], [6.697, 1.411, 12.508], [2.461, 2.355, 11.966], [4.276, 4.233, 14.523], [2.244, 8.368, 14.358], [3.517, 0.161, 20.558], [9.726, 6.384, 14.989], [4.011, 8.5, 16.167], [7.384, 2.415, 18.446], [2.717, 10.415, 14.914], [0.649, 1.214, 16.491], [10.451, 5.252, 19.047], [5.547, 1.641, 16.248]]}, "structure_after_r2SCAN": {"cell_angstrom": [10.5, 10.5, 30.0], "elements": "O Si O Si O O O Si Si Si Si O O O O O O O Si O O O O O O O O Si Si O O O Si Si Si Si O O O O O Si O Si Si O O Si O O O Si Si Si O O Si O O O O O O O O O O Si Si O O Si O O O Hf Hf O O O O Hf Hf O O Hf O O O Hf Hf O Hf O O O O O O Hf Hf Hf O Hf Hf O O O O O O O O O Hf Hf Hf O O O O Hf Hf O O O Hf O O Hf O Hf Hf O Hf O O O O Hf O O O O Pa O Pa Nb Pa O O O Pa O O O O O Pa Nb O O O Pa O O O O O O O O", "tags": "0001110010001000011100110010001011000011000011100001111111001111101111101221112211222212211111211122221112111111111222212222221111212121221222221111111111111111111111111111", "positions_angstrom": [[5.39, 8.342, 5.882], [2.246, 3.444, 5.966], [2.34, 6.485, 7.95], [3.57, 8.982, 10.937], [9.154, 5.216, 10.76], [7.753, 7.511, 12.82], [1.194, 2.421, 5.248], [0.856, 8.887, 6.464], [7.799, 4.591, 10.145], [4.861, 2.137, 6.58], [2.404, 6.354, 6.321], [0.125, 1.775, 7.573], [9.584, 9.548, 10.49], [1.341, 10.381, 6.027], [5.27, 7.155, 8.198], [6.27, 3.005, 6.592], [5.158, 4.375, 8.441], [3.13, 3.692, 9.846], [2.056, 1.078, 11.063], [5.416, 6.427, 13.061], [3.773, 2.955, 5.673], [7.704, 4.504, 8.476], [8.981, -0.013, 12.842], [3.741, 4.784, 12.003], [3.962, 6.274, 5.952], [1.108, 8.76, 8.062], [2.499, 8.073, 10.123], [6.443, 4.4, 7.445], [5.823, 9.786, 6.496], [7.312, 9.922, 5.907], [7.344, 0.496, 10.146], [1.628, 7.661, 5.726], [4.128, 5.509, 13.377], [6.785, 1.808, 10.904], [0.986, 2.712, 8.553], [5.941, 8.342, 9.053], [6.418, 5.698, 6.453], [5.719, 9.681, 8.124], [3.274, 0.075, 10.697], [10.598, 8.485, 12.873], [4.353, 1.982, 8.132], [0.433, 1.247, 6.07], [5.031, 0.62, 6.022], [8.786, 10.09, 6.46], [10.183, 9.768, 11.982], [5.056, 8.58, 10.406], [3.335, 8.722, 12.513], [1.553, 7.498, 8.964], [9.752, 8.802, 6.196], [9.444, 0.815, 5.608], [1.853, 4.984, 5.631], [2.618, 3.875, 11.368], [0.16, 5.129, 10.245], [6.892, 6.177, 12.458], [0.937, 0.273, 11.897], [8.843, 0.202, 17.106], [7.811, 0.873, 13.542], [5.36, 2.41, 10.428], [0.121, 3.906, 9.201], [8.699, 10.322, 8.075], [7.507, 8.382, 9.44], [6.736, 5.592, 10.912], [7.588, 4.973, 13.339], [0.412, 6.597, 9.633], [1.44, 1.663, 9.694], [2.088, 3.343, 7.565], [1.215, 4.698, 11.395], [8.297, 9.826, 9.548], [4.507, 3.126, 9.246], [7.792, 3.057, 10.689], [6.785, 3.846, 15.951], [5.295, 6.881, 6.596], [7.331, 7.643, 15.959], [7.651, 0.396, 24.564], [7.323, 9.146, 22.75], [5.396, 5.651, 20.19], [7.456, 7.166, 17.993], [1.148, 7.503, 20.878], [10.092, 0.401, 24.513], [4.794, 9.152, 22.554], [8.683, 5.58, 17.047], [7.53, 1.604, 16.347], [0.96, 3.896, 23.039], [2.4, 3.894, 24.566], [4.841, 7.4, 24.512], [8.797, 5.646, 24.139], [8.665, 0.763, 20.461], [7.651, 3.896, 24.568], [2.074, 2.146, 22.751], [6.903, 2.096, 20.211], [8.677, 4.05, 18.451], [1.865, 6.44, 18.351], [0.266, 6.245, 17.042], [9.634, 7.993, 17.218], [2.401, 0.395, 24.565], [8.317, 2.181, 14.364], [1.923, 9.733, 17.871], [0.742, 4.373, 16.273], [7.323, 2.147, 22.752], [3.545, 5.645, 24.14], [3.546, 9.144, 24.139], [6.21, 3.897, 23.04], [2.254, 2.317, 18.772], [1.482, 5.635, 20.138], [1.84, 9.329, 19.936], [2.073, 9.146, 22.751], [6.026, 3.87, 20.969], [6.014, 7.468, 20.926], [3.464, 4.932, 20.07], [1.132, 3.682, 20.93], [4.962, 2.204, 19.38], [4.814, 10.092, 18.065], [7.133, 9.088, 18.91], [0.089, 9.295, 15.312], [10.219, 2.123, 20.46], [0.96, 0.396, 23.04], [8.797, 2.146, 24.141], [10.092, 3.901, 24.509], [10.046, 2.153, 22.555], [8.684, 7.318, 19.734], [7.652, 7.396, 24.565], [0.961, 7.396, 23.037], [8.796, 9.146, 24.14], [2.401, 7.394, 24.563], [10.045, 9.155, 22.554], [10.044, 5.655, 22.554], [5.141, 9.188, 19.863], [6.997, 5.29, 18.92], [1.046, 0.599, 20.924], [4.745, 3.686, 16.143], [2.073, 5.644, 22.751], [3.566, 7.164, 17.472], [6.21, 7.396, 23.039], [6.221, 0.234, 20.901], [6.21, 0.395, 23.039], [3.023, 2.557, 16.414], [7.324, 5.645, 22.753], [10.092, 7.401, 24.51], [3.423, 8.125, 19.501], [3.546, 2.145, 24.141], [4.796, 2.152, 22.557], [4.841, 3.9, 24.512], [4.842, 0.397, 24.511], [4.794, 5.654, 22.556], [8.571, 9.136, 20.453], [4.166, 5.328, 17.036], [3.719, 0.209, 16.518], [10.457, 9.814, 17.182], [8.613, 4.44, 15.042], [7.369, 10.417, 14.783], [10.335, 2.593, 18.556], [10.355, 9.512, 19.208], [3.337, 2.277, 20.472], [1.722, 7.282, 16.077], [2.915, 6.418, 13.901], [5.425, 7.21, 18.435], [9.077, 3.038, 16.565], [8.586, 3.352, 20.395], [8.709, 8.297, 14.606], [1.184, 2.713, 17.099], [6.707, 1.356, 12.465], [2.474, 2.373, 11.972], [4.456, 4.286, 14.366], [2.19, 8.368, 14.273], [3.48, 0.072, 20.384], [9.707, 6.391, 14.87], [3.89, 8.541, 15.981], [7.375, 2.318, 18.3], [2.711, 10.414, 14.774], [0.77, 1.094, 16.422], [10.374, 5.201, 18.925], [5.485, 1.595, 16.163]]}, "run_times": ["melt and quench of 2 cells with the learned potential PET-MAD, 64 runs (172 atoms): 2,257 to 5,533 s each on 4 vCPUs (AMD EPYC, Intel Xeon).", "r²SCAN relaxation, 128 runs (172 atoms): 308 to 2,374 s each on 16 vCPUs (AMD EPYC, Intel Xeon).", "HSE06 single point, 4 runs (172 atoms): 555 to 691 s each on 16 vCPUs (AMD EPYC)."]}